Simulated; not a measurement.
{"formula": "IrSb2", "space_group": "Pnnm", "property": "Bader charges", "method": {"name": "r²SCAN, with Bader's analysis of the density", "program": "our DFT code", "known_error": "In our tests on over 100 crystals, our DFT code's and VASP's mean charges of an element differed by 0.01 e in the median, and by about 0.3 e at most, in perchlorates, where our DFT code's match a calculation with all the electrons."}, "notes": ["A Bader charge is not an oxidation state: in a salt it's usually smaller, and in an alloy it also counts how the atoms share the space.", "Our own script averages the atoms' charges, and gives any maximum of the density on a bond between two like atoms of a non-metal or metalloid to those atoms.", "Electrons between the atoms, as in an electride, count as an atom's unless the density has a maximum there.", "The values leave out spin–orbit coupling."], "caution": "The crystal's structure or ground state is in some doubt; see the notes after the results.", "structure": {"cell": {"a": 5.587, "b": 6.587, "c": 3.697}, "sites": [["Ir", "2a", 0, 0, 0], ["Sb", "4g", 0.1988, 0.3633, 0]], "relaxed_in": "r²SCAN", "starting_structure": "a calculated one from the Alexandria database"}, "values": {"mean_charges_e": {"Ir": -0.87, "Sb": 0.43}, "mean_basin_volumes_Å3": {"Ir": 22.0, "Sb": 23.0}}, "ground_state": {"method": "r²SCAN", "program": "our DFT code", "energy_above_hull_meV_per_atom": 43, "magnetic_order": "none"}, "notes_on_the_results": {"notes": ["The remaining notes are on the crystal's structure and ground state.", "The crystal lies 43 meV per atom above another structure of this formula, one from the Materials Project in space group P2_1/c."]}, "run_times": {"this_property": ["Our DFT code, r²SCAN single point with Bader charges (6 atoms, 660 k-points): 33 s on 4 vCPUs (Intel Xeon)."]}}